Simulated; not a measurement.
{"formula": "Li2SnI6", "space_group": "P-31m", "property": "refractive index and optical absorption", "method": {"name": "r²SCAN+rVV10 by independent particles, moved to HSE06's gap, without excitons, local fields, phonons or spin–orbit coupling", "program": "dft", "known_error": "In our tests on 54 crystals with direct gaps over 1.2 eV, it missed the refractive index measured below the gap by 3% on average, while Abbe numbers were about a quarter too high, and absorption near the edge was often only half the measured."}, "notes": ["Local fields would lower the index and the absorption most for light polarised perpendicular to its layers. In our tests on four layered semiconductors, that index less the one within the layers was 0.2 to 0.6 too high, so a large birefringence may be half the real one, and a small one many times too small or of the wrong sign. If p, d or f levels of I form a band edge, spin–orbit coupling mixes them, which can brighten a weak or forbidden transition, though not one that parity forbids.", "The onsets share the error of HSE06's gap. In our tests on 31 oxides and halides of Zn, Cd, Ga, In, Ge, Sn or Sb, HSE06's gap was nearly always narrower than the measured one, by 0.55 eV on average.", "The remaining notes are on the crystal's structure and ground state.", "With spin–orbit coupling a gap in r²SCAN+rVV10 is usually too narrow, so it needn't be nearer the real one than the gap without."], "caution": "Some of these results are doubtful; see the notes after them.", "values": {"refractive_index_at_long_wavelengths": 2.3, "electronic_permittivity": 5.28, "refractive_index_at_589_nm": 2.56, "refractive_index_at_589_nm_by_polarisation": {"across c": 2.67, "along c": 2.32}, "birefringence_at_long_wavelengths": 0.092, "birefringence_at_589_nm": 0.344, "abbe_number": null, "onset_of_direct_absorption_at_1_per_μm_eV": 1.57, "onset_above_band_gap_eV": 0.16, "onset_of_direct_absorption_at_10_per_μm_eV": 2.35, "direct_absorption_at_589_nm_per_μm": 5.6, "efficiency_of_an_ideal_solar_cell_0.5_μm_thick_by_direct_absorption_percent": 27.0}, "structure": {"cell": {"a": 7.207, "c": 6.916}, "sites": [["Li", "2c", "1/3", "2/3", 0], ["Sn", "1a", 0, 0, 0], ["I", "6k", 0.3259, 0, 0.2422]], "relaxed_in": "r²SCAN+rVV10", "starting_structure": "a calculated one, made by putting other elements into a structure from the Materials Project or the Crystallography Open Database and relaxing it with the learned potential PET-OMat"}, "ground_state": {"method": "r²SCAN+rVV10", "program": "dft", "energy_above_hull_meV_per_atom": 7, "magnetic_order": "none"}, "notes_on_the_results": {"notes": ["Every transition is moved up by 0.52 eV, which makes the least direct gap 1.53 eV, as in HSE06. The band gap in HSE06 is 1.40 eV, and without phonons nothing is absorbed between the two.", "The transition across r²SCAN+rVV10's least direct gap, at Γ, is weak: its Kane energy 2|p|²/m is 0.41 eV, as a mean over polarisations (0.00 across c and 1.2 along c). The first transition at that point whose mean Kane energy is 1 eV or more lies 0.04 eV higher.", "The polarisations' onsets lie close together: their spread, from where one reaches 1 per μm to where all do, is 0.01 eV.", "Up to 9 eV, the mean ε₂, smoothed by 0.1 eV, has peaks of 2.6 at 3.1 eV, 8.4 at 5.9 eV and 9.1 at 7.9 eV.", "Light of 589 nm lies above the direct gap, so the index there is the real part of a complex one, which we haven't tested and which can change fast with the wavelength. The mean index doesn't rise from 656 nm to 486, where it is 2.52 and 2.42, so it has no Abbe number.", "Sunlight (AM1.5G) offers 32.7 mA/cm² above the band gap of 1.40 eV, of which a film 500 nm thick on a mirror, with no reflection at its front, absorbs 26.6 by direct transitions. With only the radiative loss of a perfect absorber with that gap, a film's efficiency would be 27.0%.", "Spin–orbit coupling, which is left out, narrows the least direct gap by 0.31 eV, and may move the onsets by as much. The absorption at 589 nm could then be much stronger. A solar cell's efficiency could be far from this one.", "The remaining notes are on the crystal's structure and ground state.", "At its size, the gap in r²SCAN+rVV10 is typically 20 to 40% too narrow, by our tests, and can be under half the real one."]}, "run_times": {"this_property": ["HSE06 single point with band energies (9 atoms, 4×4×4 k-mesh, bands at 4 k-points): 36 s on 16 vCPUs (AMD EPYC).", "r²SCAN+rVV10 single point with independent-particle optics (9 atoms, 4×4×4 k-mesh, 115 bands, k·p interpolation between the k-points): 43 s on 4 vCPUs (Intel Xeon).", "r²SCAN+rVV10 single point with independent-particle optics (9 atoms, 4×4×4 k-mesh, 1 k-point for the optics, 16 empty bands): 23 s on 4 vCPUs (Intel Xeon).", "Together these used 14 vCPU-minutes."]}}